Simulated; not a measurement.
{"formula": "FeCO3", "space_group": "R-3c", "property": "how the gap and the moments change with volume and pressure", "method": {"name": "a calculation under pressure, starting from the crystal as relaxed in RPBE", "program": "our DFT code", "run_in": "RPBE", "as_run": ["Our DFT code calculated the response to pressure, in RPBE."], "in_general": "The crystal is held at 2% less and more volume, or 1% if its gap is narrow, with its shape and atoms relaxed, in the ground state's own method and magnetic order. The gap is that method's own, and not a hybrid's. No slope counts where the two sides differ widely, as when another band edge or spin state takes over. Our DFT code or VASP gives each cell's forces, stress, moments and levels. Our DFT code relaxes the atoms, and our own scripts do so for VASP, whose stress they correct for its cutoff. They also choose the cells and take differences."}, "notes": ["Our DFT code calculated the response to pressure, in RPBE."], "values": {"gap's_slope_with_the_logarithm_of_the_volume_in_eV": 2.05, "gap's_slope_with_pressure_in_meV_per_GPa": -26.9, "least_direct_gap's_slope_with_the_logarithm_of_the_volume_in_eV": 1.9, "growth_of_the_moments_for_1%_more_volume_in_%": 0.1, "bulk_modulus_under_hydrostatic_pressure_in_GPa": 76}, "structure": {"cell": {"a": 4.779, "c": 15.931}, "sites": [["Fe", "6b", 0, 0, 0], ["C", "6a", 0, 0, 0.25], ["O", "18e", 0.2724, 0, 0.25]], "relaxed_in": "RPBE", "starting_structure": "a measured one from the Crystallography Open Database"}, "notes_on_the_results": {"notes": ["Under pressure: with 2% less and more volume (steps of 0.02 in ln V), and the shape and atoms relaxed, in the same magnetic order, the pressure changes by +1.63 and −1.40 GPa, which is a bulk modulus of 75.9 GPa. Each 1% of volume changes a by 0.35% and c by 0.52%.", "The RPBE gap changes by −43 meV when squeezed and by +39 meV when stretched, so dE/d ln V is 2.05 eV and dE/dP is −26.9 meV per GPa.", "The least direct gap changes by −40 meV when squeezed and by +36 meV when stretched, so its dE/d ln V is 1.90 eV and its dE/dP is −25.1 meV per GPa.", "The integral of the spin density's size, which is 0.76 μB per atom, changes by −0.22% when squeezed and by +0.19% when stretched, so d ln m/d ln V is 0.10."]}, "run_times": {"this_calculation": ["Our DFT code, RPBE relaxation in a fixed cell, 9 runs (10 atoms, 384 k-points, spin-polarised): from 14 s (1 step) to 70 s (4 steps) on 16 vCPUs (AMD EPYC), summing to 6.3 min.", "Our DFT code, RPBE single point with band energies, 3 runs (10 atoms, 384 k-points, spin-polarised): from 14 s (bands at 127 k-points) to 21 s (bands at 126 k-points) on 16 vCPUs (AMD EPYC), summing to 54 s.", "Together these used 1.9 vCPU-hours."]}}